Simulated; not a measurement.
{"formula": "LaGaO3", "space_group": "Pnma", "property": "how the gap and the moments change with volume and pressure", "method": {"name": "a calculation under pressure, starting from the crystal as relaxed in optB86b-vdW", "program": "VASP 6.6.1", "run_in": "optB86b-vdW", "as_run": ["VASP calculated the response to pressure, in optB86b-vdW."], "in_general": "The crystal is held at 2% less and more volume, or 1% if its gap is narrow, with its shape and atoms relaxed, in the ground state's own method and magnetic order. The gap is that method's own, and not a hybrid's. No slope counts where the two sides differ widely, as when another band edge or spin state takes over. Our DFT code or VASP gives each cell's forces, stress, moments and levels. Our DFT code relaxes the atoms, and our own scripts do so for VASP, whose stress they correct for its cutoff. They also choose the cells and take differences."}, "structure": {"cell": {"a": 5.53, "b": 7.82, "c": 5.534}, "sites": [["La", "4c", 0.0289, 0.25, 0.4937], ["Ga", "4a", 0, 0, 0], ["O", "4c", -0.0122, 0.25, 0.9271], ["O", "8d", 0.2179, 0.5391, 0.7186]], "relaxed_in": "optB86b-vdW", "starting_structure": "a measured one from the Crystallography Open Database"}, "values": {"gap's_slope_with_the_logarithm_of_the_volume_in_eV": -10.24, "gap's_slope_with_pressure_in_meV_per_GPa": 62.0, "least_direct_gap's_slope_with_the_logarithm_of_the_volume_in_eV": -10.48, "growth_of_the_moments_for_1%_more_volume_in_%": null, "bulk_modulus_under_hydrostatic_pressure_in_GPa": 165}, "notes_on_the_results": {"notes": ["VASP calculated the response to pressure, in optB86b-vdW.", "Under pressure: with 2% less and more volume (steps of 0.02 in ln V), and the shape and atoms relaxed, the pressure changes by +3.46 and −3.15 GPa, which is a bulk modulus of 165 GPa. Each 1% of volume changes a by 0.41%, b by 0.36% and c by 0.23%.", "The optB86b-vdW gap changes by +207 meV when squeezed and by −203 meV when stretched, so dE/d ln V is −10.24 eV and dE/dP is 62.0 meV per GPa.", "The least direct gap changes by +212 meV when squeezed and by −207 meV when stretched, so its dE/d ln V is −10.48 eV and its dE/dP is 63.5 meV per GPa."]}, "run_times": {"this_calculation": ["The learned potential PET-OMat, finite-difference Hessian to precondition DFT's relaxation, 6 runs (20 atoms): 10 to 15 s each on 4 vCPUs (Intel Xeon), summing to 72 s.", "VASP, optB86b-vdW relaxation in a fixed cell, 6 runs (20 atoms, 150 k-points): from 3.5 min (2 steps) to 7.1 min (3 steps) on 32 vCPUs, summing to 35 min.", "VASP, optB86b-vdW single point with band energies, 3 runs (20 atoms, 36 k-points): from 2.9 min (bands at 41 k-points) to 5.8 min (bands at 45 k-points) on 32 vCPUs, summing to 12 min.", "Together these used 25 vCPU-hours."]}}